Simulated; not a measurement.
{"formula": "CsTmZnTe3", "space_group": "Cmcm", "property": "relaxed structure and ground state", "method": {"name": "r²SCAN0", "program": "our DFT code", "in_general": "The crystal is relaxed with density functional theory in our DFT code, a plane-wave PAW code, using r²SCAN0, a hybrid of r²SCAN with a quarter of exact exchange, with spin. DFT starts from a learned potential's guess (PET-MAD or PET-OMat) where that lies near the starting structure, and from the starting structure too where the guess goes far. A few collinear magnetic orders are tried wherever a moment survives, and the relaxation keeps the starting symmetry unless such an order lowers it. All this is at 0 K, for perfectly ordered crystals, without zero-point energy, spin–orbit coupling, a Hubbard U or long-range dispersion forces. Here r²SCAN relaxes each crystal first and searches its magnetic orders. r²SCAN0 then relaxes it again on a coarser k-mesh, and its energy is corrected to the usual mesh by the change that r²SCAN shows between the two. In HSE06, where we tested it, that leaves an error of about 2 meV per atom in an insulator, and up to 20 in a metal. Where both functionals give a crystal no moments and a gap of over 0.15 eV, and r²SCAN shows that the coarser mesh displaces its structure, that is corrected in the same way.", "caveats": ["Holding 4f in the core can leave false steps in formation energy against La and Lu, which keep it in the valence. We haven't measured them in r²SCAN0. A frozen 4f shell overstates the lanthanides' contraction. In our r²SCAN tests against measured cells, insulators' volumes were typically 2% too large with Pr or Nd and 1 to 2% too small with Dy to Tm, against 0.5% too large with Y, La or Lu.", "Spin–orbit coupling, which is left out, may narrow this gap. In our tests on 257 tellurides, pooled over methods from PBE and r²SCAN to hybrids and G₀W₀, it took 0.2 eV off the gap in the median, and up to 0.6.", "Our PAW files hold the 4f electrons of Tm in the core, as those of a trivalent ion, so its 4f moments and levels are left out unless a method treats that shell by name."]}, "notes": ["Tm is calculated as trivalent, with its 4f electrons held in the core, so their moment and levels are left out. Its PAW file is pslibrary's, regenerated by Quantum ESPRESSO 7.5's atomic code with an added f projector that was set by agreement with VASP.", "Holding 4f in the core can leave false steps in formation energy against La and Lu, which keep it in the valence. We haven't measured them in r²SCAN0. A frozen 4f shell overstates the lanthanides' contraction. In our r²SCAN tests against measured cells, insulators' volumes were typically 2% too large with Pr or Nd and 1 to 2% too small with Dy to Tm, against 0.5% too large with Y, La or Lu."], "structure": {"cell": {"a": 4.376, "b": 17.062, "c": 11.576}, "sites": [["Cs", "4c", 0, 0.2542, 0.25], ["Tm", "4a", 0, 0, 0], ["Zn", "4c", 0, 0.5377, 0.25], ["Te", "4c", 0, 0.942, 0.25], ["Te", "8f", 0, 0.382, 0.5563]], "relaxed_in": "r²SCAN0", "starting_structure": "a measured one from the Crystallography Open Database", "before_relaxation": {"space_group": "Cmcm", "cell": {"a": 4.347, "b": 16.712, "c": 11.516}, "sites": [["Cs", "4c", 0, 0.2551, 0.25], ["Tm", "4a", 0, 0, 0], ["Zn", "4c", 0, 0.5396, 0.25], ["Te", "4c", 0, 0.9411, 0.25], ["Te", "8f", 0, 0.3784, 0.5545]]}}, "values": {"volume_Å3_per_atom": 36.02, "density_g_per_cm3": 5.76, "formation_energy_eV_per_atom": -1.416, "band_gap_eV": 3.05, "least_direct_gap_eV": 3.05, "magnetic_order_without_4f_moments": "none"}, "measured": ["Measured at 153 K: a = 4.347 Å, b = 16.712 Å and c = 11.516 Å (Yao et al., Inorganic Chemistry, 2004; COD 4312037). The relaxed volume is 3.3% larger. In the measured cell, the relaxed fractional coordinates put every atom within 0.07 Å of its measured place."], "notes_on_the_results": {"notes": ["Relaxed CsTmZnTe₃: space group Cmcm, 12 atoms in the primitive cell, 36.02 Å³ per atom, 5.76 g/cm³", "Neighbours: Cs has 8 Te (2 at 3.88, 4 at 3.90 and 2 at 4.16 Å). Tm has 6 Te (4 at 3.04 and 2 at 3.06 Å) [TmTe₆ octahedron]. Zn has 4 Te (2 at 2.63 and 2 at 2.73 Å) [ZnTe₄ tetrahedron, angles 107 to 117°]. Te1 has 2 Zn at 2.73 Å (107° apart), 2 Tm at 3.06 Å and 2 Cs at 3.88 Å. Te2 has 1 Zn at 2.63 Å, 2 Tm at 3.04 Å and 3 Cs (2 at 3.90 and 1 at 4.16 Å). The shortest Tm–Zn distance is 3.68 Å.", "Formation energy: −1.416 eV per atom, from bcc Cs (space group Im-3m), hcp Tm (space group P6_3/mmc, with weak ferromagnetic 5d moments in r²SCAN0), hcp Zn (space group P6_3/mmc) and trigonal Te (space group P3_121).", "Magnetism: no moments. Tm's 4f moment is left out, since its 4f electrons are held in the core.", "r²SCAN had relaxed the crystal to 36.17 Å³ per atom.", "Band gap (r²SCAN0): 3.05 eV, direct, at Γ. Spin–orbit coupling, which is left out, may narrow this gap. In our tests on 257 tellurides, pooled over methods from PBE and r²SCAN to hybrids and G₀W₀, it took 0.2 eV off the gap in the median, and up to 0.6. On this structure r²SCAN's gap is 1.78 eV, and direct."]}, "run_times": {"this_calculation": ["Our DFT code, r²SCAN single point, 3 runs (12 atoms): from 8 s (20 k-points) to 21 s (24 k-points, spin-polarised) on 4 vCPUs (Intel Xeon), summing to 45 s.", "Our DFT code, r²SCAN relaxation (12 atoms, 24 k-points, 6 steps): 23 s on 4 vCPUs (Intel Xeon).", "Our DFT code, r²SCAN relaxation (12 atoms, 120 k-points, 3 steps): 14 s on 16 vCPUs (Intel Xeon).", "Our DFT code, r²SCAN0 relaxation (12 atoms, 20 k-points, 6 steps): 9.1 min on 16 vCPUs (Intel Xeon).", "Our DFT code, r²SCAN single point with band energies (12 atoms, 24 k-points, bands at 48 k-points): 17 s on 16 vCPUs (Intel Xeon).", "Our DFT code, r²SCAN single point with band energies (12 atoms, 24 k-points, bands at 4 k-points): 9 s on 4 vCPUs (AMD EPYC).", "Our DFT code, r²SCAN0 single point with band energies (12 atoms, 24 k-points, bands at 1 k-point): 86 s on 16 vCPUs (AMD EPYC).", "Together these used 3.0 vCPU-hours."]}}